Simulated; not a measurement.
{"formula": "AgTa(AsO4)2", "space_group": "P-3m1", "property": "refractive index and optical absorption", "method": {"name": "r²SCAN by independent particles, moved to HSE06's gap, without excitons, local fields, phonons or spin–orbit coupling", "program": "dft", "known_error": "In our tests on 54 crystals with direct gaps over 1.2 eV, it missed the refractive index measured below the gap by 3% on average, while Abbe numbers were about a quarter too high, and absorption near the edge was often only half the measured."}, "notes": ["The onsets share the error of HSE06's gap. In our tests on 35 oxides of early transition metals to which it gave over 4 eV, HSE06's gap was always wider than the measured one, mostly an edge of absorption, by 1.0 eV on average.", "The remaining notes are on the crystal's structure and ground state.", "r²SCAN puts Cu's and Ag's filled d levels too high, so such a compound's gap is typically 0.8 to 1.5 eV too narrow, and can close.", "With spin–orbit coupling a gap in r²SCAN is usually too narrow, so it needn't be nearer the real one than the gap without."], "caution": "Some of these results are doubtful; see the notes after them.", "values": {"refractive_index_at_long_wavelengths": 1.87, "electronic_permittivity": 3.49, "refractive_index_at_589_nm": 1.9, "refractive_index_at_589_nm_by_polarisation": {"across c": 1.88, "along c": 1.95}, "birefringence_at_long_wavelengths": 0.065, "birefringence_at_589_nm": 0.066, "abbe_number": 35, "onset_of_direct_absorption_at_1_per_μm_eV": 4.9, "onset_above_band_gap_eV": 0.33, "onset_of_direct_absorption_at_10_per_μm_eV": 5.48, "direct_absorption_at_589_nm_per_μm": 0, "efficiency_of_an_ideal_solar_cell_0.5_μm_thick_by_direct_absorption_percent": 0.0}, "structure": {"cell": {"a": 5.405, "c": 6.601}, "sites": [["Ag", "1a", 0, 0, 0], ["Ta", "1b", 0, 0, 0.5], ["As", "2d", "1/3", "2/3", 0.2171], ["O", "2d", "1/3", "2/3", 0.971], ["O", "6i", 0.1675, 0.8325, 0.3228]], "relaxed_in": "r²SCAN", "starting_structure": "a calculated one from the Alexandria database"}, "ground_state": {"method": "r²SCAN", "program": "dft", "energy_above_hull_meV_per_atom": 75, "magnetic_order": "none"}, "notes_on_the_results": {"notes": ["Every transition is moved up by 1.33 eV, which makes the least direct gap 4.89 eV, as in HSE06. The band gap in HSE06 is 4.57 eV, and without phonons nothing is absorbed between the two.", "The transition across r²SCAN's least direct gap, at A, is weak: its Kane energy 2|p|²/m is 0.84 eV, as a mean over polarisations (1.3 across c and 0.00 along c). That is summed over the 2 transitions within about 0.03 eV of the lowest. The first transition at that point whose mean Kane energy is 1 eV or more lies 1.71 eV higher.", "Some polarisation reaches 1 per μm at 4.89 eV, and at 5.26 eV all of them do, a spread of 0.37 eV. By axis, it is first reached at 4.89 eV across c and 5.26 eV along c.", "Up to 12 eV, the mean ε₂, smoothed by 0.1 eV, has 6 peaks, of which the lowest in energy and the most prominent are 2.3 at 6.1 eV, 4.5 at 6.9 eV, 4.0 at 7.7 eV and 4.4 at 11.6 eV.", "Spin–orbit coupling, which is left out, narrows the least direct gap by 0.15 eV, and may move the onsets by as much."]}, "run_times": {"this_property": ["HSE06 single point with band energies (12 atoms, 36 k-points, bands at 3 k-points): 15 s on 16 vCPUs (AMD EPYC).", "r²SCAN single point with independent-particle optics (12 atoms, 5×5×5 k-mesh, 97 bands, k·p interpolation between the k-points): 43 s on 4 vCPUs (AMD EPYC).", "r²SCAN single point with independent-particle optics (12 atoms, 5×5×5 k-mesh, 1 k-point for the optics, 27 empty bands): 12 s on 4 vCPUs (AMD EPYC).", "Together these used 7.7 vCPU-minutes."]}}